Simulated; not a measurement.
{"formula": "Na2Pb3NpSe6", "space_group": "C2/m", "property": "magnetic ground state among collinear orders", "method": {"name": "r²SCAN+rVV10", "program": "dft", "known_error": "On compounds of Ce, Yb and the actinides in our tests, it told rightly whether a magnet has a net moment or is an antiferromagnet in 29 of 41, and gave moments to 30 of 43 that have no magnetic order."}, "notes": ["The moments are spins alone, and a site's is that within a sphere whose radius is about 0.4 of its atom's shortest bond.", "A label such as Se2 counts that element's sites, in the structure's order.", "The values with spin–orbit coupling rest on a further run, with no atom moved and the spins started along c. All the others leave it out. A small change in an actinide's spin doesn't show that the coupling matters little.", "A partly filled 5f shell has several states in r²SCAN, and a calculation can end in one that is up to 0.1 eV per atom above the lowest, with another gap and another ranking of the magnetic orders.", "The moments on neptunium are the spins alone, without the orbital moment, which opposes the spin and is usually as large or larger. The real moments on neptunium, and their order, may be quite different, or they may vanish.", "The fillings of the 5f orbitals in these states weren't compared, so some of the difference between them may not be a coupling of the spins.", "r²SCAN puts the filled 5f levels of neptunium too high and the empty ones too low, so the real gap may be much wider than r²SCAN's.", "With spin–orbit coupling a gap in r²SCAN+rVV10 is usually too narrow, so it needn't be nearer the real one than the gap without."], "caution": "Some of these results are doubtful; see the notes after them.", "values": {"magnetic_order": "antiferromagnetic", "kind_of_order_is_decided_in_this_method": true, "net_moment_μB_per_formula_unit": 0.0, "site_moments_μB": {"Np": [3.09, -3.09], "Se2": [0.04, -0.04]}, "with_spin_orbit": {"sizes_of_spin_moments_μB": {"Np": 2.92}}, "without_it_on_the_same_k_points": {"sizes_of_spin_moments_μB": {"Np": 3.09}}, "list_of_orders": [{"order": "the ground state's order (spins opposed in half of the Np–Np pairs at 7.33 Å, all at 7.39 Å and none at 7.41 Å)", "energy_meV_per_magnetic_atom": -150}, {"order": "spins opposed in half of the Np–Np pairs at 7.33 Å, all at 7.39 Å and all at 7.41 Å", "energy_meV_per_magnetic_atom": -148}, {"order": "spins opposed in all of the Np–Np pairs at 7.33 Å, none at 7.39 Å and all at 7.41 Å", "energy_meV_per_magnetic_atom": -1.6}, {"order": "spins opposed in all of the Np–Np pairs at 7.33 Å, none at 7.39 Å and none at 7.41 Å", "energy_meV_per_magnetic_atom": -0.9}, {"order": "parallel spins", "energy_meV_per_magnetic_atom": 0}]}, "structure": {"cell": {"a": 7.362, "b": 12.673, "c": 7.426, "beta": 108.82}, "sites": [["Na", "4g", 0, 0.1669, 0], ["Pb", "2c", 0, 0, 0.5], ["Pb", "4h", 0, 0.334, 0.5], ["Np", "2b", 0, 0.5, 0], ["Se", "4i", 0.2657, 0, 0.2449], ["Se", "8j", 0.2353, 0.3431, 0.2305]], "relaxed_in": "r²SCAN+rVV10", "starting_structure": "a calculated one from the Alexandria database"}, "ground_state": {"method": "r²SCAN+rVV10", "program": "dft", "energy_above_hull_meV_per_atom": 0}, "notes_on_the_results": {"notes": ["By their coarse meshes of k-points, the list's energies can be several meV off.", "Spins are opposed in half of the Np–Np pairs at 7.33 Å and in all at 7.36 Å. The spins form alternating (110) layers, 6.1 Å apart. With its spins parallel, the net moment is 3.00 μB per formula unit, which counts the spin outside the spheres too.", "This is the lowest state found from six collinear starts. The list's distances and energies, per Np, are from rougher runs with fewer k-points, on the structure relaxed from parallel spins. With the two compared states relaxed and with the full k-points, this state lies 150 meV per Np below parallel spins. The list leaves out further states, from −0.6 up.", "The ground state's band edges weren't searched for again with spin–orbit coupling, so its gap with that may be too wide."]}}